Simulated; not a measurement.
{"formula": "Ga7AlAs8", "space_group": "F-43m", "property": "a dopant's or impurity's charge states, levels and formation energy", "of": {"defect": "Fe on Ga's site", "site": ["Ga", "24g", 0.0002, 0.25, 0.25]}, "series": ["Guests on Ga's site in Ga7AlAs8 (F-43m)", "Fe on Ga's site in different crystals"], "results": {"r²SCAN": {"method": {"name": "r²SCAN supercell at one k-point, searched from several starting structures in PBEsol, corrected for its size, and set against HSE06's band edges, with the energies of the states that are stable or nearly so from a larger supercell of 128 atoms at four k-points", "program": "VASP 6.6.1 for the supercells and the alignment of the band edges, and our DFT code for the host's permittivities, gap in HSE06 and competing phases, with our own scripts for the search, the relaxations and the size correction", "known_error": "As it's run here, against 45 measured levels of 3d metals on a site (19 in Si or Ge), this method was 0.21 eV off on average, or 17% of the gap (101% at worst), and mostly too high, where guessing mid-gap is 24% off. Any that it didn't find in the gap (8) count as at its edge. That missed our pass mark, since it often mistook the change from one guest to another. As it's run here, 30 levels of 3d metals were 0.19 eV from measured ones on average, or 22% of their mean depth, and mostly too high. Any that it didn't find in the gap (1) count as at its edge. The tests of the method as it's run here weren't blind: the calculation, and our rules for which values count, were refined after results on those cases had been seen, though nothing was fitted to them. With earlier builds and no larger supercell, a blind test passed our mark on 28 levels of Ti to Cu, nearly all in tetrahedral semiconductors, whose depths were 0.18 eV from measured ones on average (21% of the mean depth), though both in gaps of over 3.5 eV were 0.8 eV too high. Formation energies were checked only for 8 interstitial 3d metals in Si, and were 0.43 eV (16%) from measured ones on average, and mostly too low.", "formation_energies": "They are VASP's, all lowered by 0.01 eV, which is our DFT code's difference from it on single points at a charge of −1, each with its own elements. That is because VASP's PAW files here are lighter."}, "values": {"host_band_gap_in_HSE06_eV": 1.48, "stable_charges": [0, -1], "transition_levels": [{"charges": "0/-1", "below_conduction_band_eV": 0.75}], "formation_energy_with_fermi_level_at_valence_band_top_eV": {"0": 0.93, "-1": 1.67, "-2": 3.32}, "formation_energy_with_fermi_level_in_mid_gap_eV": 0.93, "growth_for_these_energies": {"favours_the_defect": "most", "chemical_potentials_from_elements_at_0_K_eV": {"Fe": -0.04, "Ga": -0.73}, "in_equilibrium_with": ["solid FeAs from the Materials Project", "solid GaAs from the Materials Project"]}, "unpaired_electrons": {"0": 5, "-1": 4}, "capture_of_a_carrier": {"check_of_the_relaxation_energy": {"method": "r²SCAN in VASP, on its own structures, corrected for each cell's size", "in_the_first_supercell_at_one_k_point_eV": 0.08, "in_128_atoms_with_four_k_points_eV": 0.07}, "charge_before": 0, "captures": "electron", "zero_phonon_line_eV": 0.75, "relaxation_energy_eV": 0.08, "mean_phonon_energy_meV": null, "huang_rhys_factor": null, "classical_barrier_to_nonradiative_capture_eV": null, "emission_peak_if_radiative_eV": 0.66, "emission_width_at_300_K_eV": 0.16}}, "bader_charges": {"method": "Bader's partition of r²SCAN's density in our DFT code, on VASP's structures and spins, in units of e. They are usually much smaller than formal charges.", "by_the_cell's_charge": {"0": {"guest": 0.85, "atom_that_it_replaces": 0.77, "nearest_neighbours": [{"element": "As", "count": 4, "mean_charge": -0.97, "in_the_perfect_crystal": -0.94}]}, "−1": {"atom_that_it_replaces": 0.77, "nearest_neighbours": [{"element": "As", "count": 4, "mean_charge": -0.99, "in_the_perfect_crystal": -0.94}]}}}, "second_code": {"method": "Our DFT code repeated the stable states in r²SCAN as single points on VASP's structures and spins, with its own PAW files and its own energies of the elements. It then searched each for a lower electronic state, with the spin free and the atoms held. The structures, the band edges, any change in a larger supercell and any hydrogen-like estimate are taken from the first calculation, so those aren't checked.", "levels_above_valence_band": {"(0/−1)": {"dft_eV": 0.73, "difference_as_percent_of_the_gap": -0.5}}, "formation_energy_from_the_elements_in_mid_gap": {"VASP_eV": 1.62, "dft_eV": 1.61, "difference_as_percent": -0.7}, "search_by_charge": {"0": "It found no state more than 0.05 eV lower.", "−1": "It found no state more than 0.05 eV lower."}}}, "HSE06": {"method": {"name": "HSE06 supercell at one k-point, with the atoms relaxed from where r²SCAN left them after a search in PBEsol, and corrected for its size, with r²SCAN's changes of energy in a larger supercell of 128 atoms at four k-points", "program": "Our DFT code, after the semilocal runs in VASP 6.6.1, with our own scripts for the search, the relaxations and the size correction", "known_error": "As it's run here, against 45 measured levels of 3d metals on a site (19 in Si or Ge), this method was 0.18 eV off on average, or 16% of the gap (101% at worst), where guessing mid-gap is 24% off. Any that it didn't find in the gap (7) count as at its edge. That missed our pass mark, since it often mistook the change from one guest to another. As it's run here, 30 levels of 3d metals were 0.18 eV from measured ones on average, or 21% of their mean depth. Any that it didn't find in the gap (5) count as at its edge. The tests of the method as it's run here weren't blind: the calculation, and our rules for which values count, were refined after results on those cases had been seen, though nothing was fitted to them."}, "values": {"host_band_gap_eV": 1.48, "stable_charges": [0, -1], "transition_levels": [{"charges": "0/-1", "above_valence_band_eV": 0.42, "below_conduction_band_eV": 1.06}], "capture_of_a_carrier": {"check_of_the_relaxation_energy": {"method": "r²SCAN in VASP, on its own structures, corrected for each cell's size", "in_the_first_supercell_at_one_k_point_eV": 0.08, "in_128_atoms_with_four_k_points_eV": 0.07}, "charge_before": 0, "captures": "electron", "zero_phonon_line_eV": 1.06, "relaxation_energy_eV": 0.08, "mean_phonon_energy_meV": null, "huang_rhys_factor": null, "classical_barrier_to_nonradiative_capture_eV": null, "emission_peak_if_radiative_eV": 0.99, "emission_width_at_300_K_eV": 0.15}}}, "DD-RSH-CAM": {"method": {"name": "DD-RSH-CAM supercell at one k-point, with the atoms relaxed from where r²SCAN left them after a search in PBEsol, and corrected for its size, with r²SCAN's changes of energy in a larger supercell of 128 atoms at four k-points", "program": "Our DFT code, after the semilocal runs in VASP 6.6.1, with our own scripts for the search, the relaxations and the size correction", "known_error": "As it's run here, against 42 measured levels of 3d metals on a site (19 in Si or Ge), this method was 0.23 eV off on average, or 19% of the gap (89% at worst), where guessing mid-gap is 24% off. Any that it didn't find in the gap (7) count as at its edge. That missed our pass mark, since it often mistook the change from one guest to another. It gave no value for 3 more. As it's run here, 27 levels of 3d metals were 0.44 eV from measured ones on average, or 51% of their mean depth. We count that as a miss. Any that it didn't find in the gap (7) count as at its edge. It gave no value for 3 more, which may be the harder ones. The tests of the method as it's run here weren't blind: the calculation, and our rules for which values count, were refined after results on those cases had been seen, though nothing was fitted to them."}, "values": {"host_band_gap_eV": 1.71, "stable_charges": [0, -1], "transition_levels": [{"charges": "0/-1", "above_valence_band_eV": 0.44, "below_conduction_band_eV": 1.27}], "capture_of_a_carrier": {"check_of_the_relaxation_energy": {"method": "r²SCAN in VASP, on its own structures, corrected for each cell's size", "in_the_first_supercell_at_one_k_point_eV": 0.08, "in_128_atoms_with_four_k_points_eV": 0.07}, "charge_before": 0, "captures": "electron", "zero_phonon_line_eV": 1.27, "relaxation_energy_eV": 0.09, "mean_phonon_energy_meV": null, "huang_rhys_factor": null, "classical_barrier_to_nonradiative_capture_eV": null, "emission_peak_if_radiative_eV": 1.17, "emission_width_at_300_K_eV": 0.16}}}}, "formation_energy_from_the_elements_in_mid_gap": {"about": "The guest comes from its element at 0 K, and any atom that it replaces returns to its own, so no compound limits their chemical potentials. The Fermi level is in the middle of HSE06's gap, and each method has its own lowest charge there. The elements have r²SCAN's structures and magnetic orders in each method, but for weak moments and moves worth under 0.05 eV, and any change that r²SCAN found in a larger supercell is added in each. Unless it's noted otherwise, the r²SCAN and rev-vdW-DF2 values are VASP's, shifted by our DFT code's difference from it on single points in r²SCAN. The HSE06 value comes from the same code and supercells as its levels, with no dispersion forces. The rev-vdW-DF2 value comes from single points in VASP on r²SCAN's structures and spins, at each charge within 0.5 eV of the lowest in r²SCAN. HSE06's and rev-vdW-DF2's formation energies haven't been checked against measurements. HSE06's value rests on elemental Fe, and a hybrid is poorly suited to a magnetic metal.", "r²SCAN": {"program": "VASP, shifted towards our DFT code", "charge": -1, "energy_eV": 1.61}, "HSE06": {"program": "our DFT code", "charge": -1, "energy_eV": 1.01, "by_charge_with_fermi_level_at_valence_band_top_eV": {"0": 1.34, "−1": 1.75}}, "rev-vdW-DF2": {"program": "VASP, shifted towards our DFT code", "charge": -1, "energy_eV": 1.8}, "agreement": {"on_the_sign": "they agree", "spread_eV": 0.79, "spread_as_percent_of_the_mean_size": 54}}, "explaining_quantities": {"about": "These are for the first supercell, and the charges that came out stable, except those whose energy is only an estimate. Each functional relaxes from the last one's structure, and stops once it's predicted to gain under 8 meV more (16 in r²SCAN, after its first step), so distances may be a few hundredths of an Å off its own minimum, or still the last one's. One k-point can split bonds that should be equal, by as much as 6% for a soft centre in a narrow gap, and so a splitting of that size doesn't show a real distortion. A guest's move off its site may be false too. Orbitals are Kohn–Sham ones at the supercell's one k-point, which misses the band edges, and count from that functional's own valence-band top with no correction for the cell's charge, so they aren't transition levels. The nearest atoms needn't all be bonded.", "host_band_edges_on_r²SCAN's_structure_with_the_mean_potentials_aligned": {"r²SCAN": {"valence_band_top_eV": 0.0, "conduction_band_bottom_eV": 1.06}, "HSE06": {"valence_band_top_eV": -0.17, "conduction_band_bottom_eV": 1.31}}, "host_static_permittivity_in_r²SCAN_principal_values": [13.1, 13.1, 13.1], "r²SCAN": {"moments_and_shares": "within VASP's atomic spheres", "nearest_atoms_of_the_replaced_atom_Å": {"As": [2.45, 2.46, 2.46, 2.46]}, "by_charge": {"0": {"nearest_atoms_Å": {"As": [2.42, 2.43, 2.43, 2.43]}, "guest_off_its_site_Å": 0.02, "largest_move_of_a_host_atom_Å": 0.06, "the_cell's_moment_μB": 5, "moment_on_the_guest_μB": 3.58, "highest_filled_orbital": {"eV": -0.06, "percent_on_the_guest": 7}, "lowest_empty_orbital": {"percent_on_the_guest": 85}}, "-1": {"nearest_atoms_Å": {"As": [2.42, 2.42, 2.42, 2.42]}, "guest_off_its_site_Å": 0.03, "largest_move_of_a_host_atom_Å": 0.06, "the_cell's_moment_μB": 4, "moment_on_the_guest_μB": 3.27, "highest_filled_orbital": {"eV": 0.44, "percent_on_the_guest": 86}, "lowest_empty_orbital": {"eV": 1.28, "percent_on_the_guest": 85}}}}, "HSE06": {"moments_and_shares": "Hirshfeld's and Voronoi's, in our DFT code", "nearest_atoms_of_the_replaced_atom_Å": {"As": [2.45, 2.46, 2.46, 2.46]}, "by_charge": {"0": {"nearest_atoms_Å": {"As": [2.44, 2.45, 2.45, 2.45]}, "guest_off_its_site_Å": 0.02, "largest_move_of_a_host_atom_Å": 0.04, "the_cell's_moment_μB": 5, "moment_on_the_guest_μB": 3.85, "highest_filled_orbital": {"eV": -0.14, "percent_on_the_guest": 3}, "lowest_empty_orbital": {"eV": 1.33, "percent_on_the_guest": 53}}, "-1": {"nearest_atoms_Å": {"As": [2.45, 2.45, 2.45, 2.46]}, "guest_off_its_site_Å": 0.03, "largest_move_of_a_host_atom_Å": 0.04, "the_cell's_moment_μB": 4, "moment_on_the_guest_μB": 3.53, "highest_filled_orbital": {"eV": -0.03, "percent_on_the_guest": 5}, "lowest_empty_orbital": {"eV": 2.03, "percent_on_the_guest": 4}}}}, "DD-RSH-CAM": {"moments_and_shares": "Hirshfeld's and Voronoi's, in our DFT code", "nearest_atoms_of_the_replaced_atom_Å": {"As": [2.46, 2.46, 2.46, 2.46]}, "by_charge": {"0": {"nearest_atoms_Å": {"As": [2.47, 2.47, 2.47, 2.47]}, "guest_off_its_site_Å": 0.02, "largest_move_of_a_host_atom_Å": 0.02, "the_cell's_moment_μB": 5, "moment_on_the_guest_μB": 4.24, "highest_filled_orbital": {"eV": -0.18, "percent_on_the_guest": 2}, "lowest_empty_orbital": {"eV": 1.78, "percent_on_the_guest": 53}}, "-1": {"nearest_atoms_Å": {"As": [2.49, 2.49, 2.49, 2.5]}, "guest_off_its_site_Å": 0.03, "largest_move_of_a_host_atom_Å": 0.05, "the_cell's_moment_μB": 4, "moment_on_the_guest_μB": 3.76, "highest_filled_orbital": {"eV": -0.06, "percent_on_the_guest": 4}, "lowest_empty_orbital": {"eV": 2.16, "percent_on_the_guest": 1}}}}}, "structure": {"host": {"relaxed_in": "r²SCAN", "relaxed_by": "our DFT code", "cell": {"a": 11.34}, "sites": [["Ga", "4a", 0, 0, 0], ["Ga", "24g", 0.0002, 0.25, 0.25], ["Al", "4b", 0.5, 0.5, 0.5], ["As", "16e", 0.3751, 0.3751, 0.3751], ["As", "16e", 0.875, 0.875, 0.875]], "starting_structure": "an ordered model of a disordered alloy, made by putting other elements into a structure from the Materials Project or the Crystallography Open Database and relaxing it with the learned potential PET-OMat"}, "defect_in_r²SCAN": {"supercell_vectors_Å": [[0.0, 11.34, 0.0], [-11.34, 0.0, 0.0], [0.0, 0.0, 11.34]], "the_16_nearest_atoms_from_the_guest_by_charge_Å": {"0": [["As", 1.39, 1.4, -1.4], ["As", 1.42, -1.4, 1.4], ["As", -1.4, 1.42, 1.39], ["As", -1.4, -1.39, -1.42], ["Al", 0.02, -2.82, 2.82], ["Ga", -2.83, -2.82, -0.02], ["Ga", -2.83, 0.02, 2.83], ["Ga", 2.84, -2.82, -0.02], ["Ga", 2.84, 0.02, 2.82], ["Al", 0.01, 2.84, -2.83], ["Ga", 0.01, -2.82, -2.85], ["Ga", 0.01, 2.85, 2.82], ["Ga", -2.83, 0.02, -2.85], ["Ga", -2.83, 2.86, -0.02], ["Ga", 2.84, 2.85, -0.01], ["Ga", 2.84, 0.02, -2.85]], "-1": [["As", -1.39, -1.38, -1.42], ["As", -1.39, 1.42, 1.38], ["As", 1.43, -1.38, 1.38], ["As", 1.4, 1.4, -1.4], ["Al", 0.03, -2.8, 2.8], ["Ga", -2.82, -2.81, -0.05], ["Ga", -2.82, 0.06, 2.81], ["Ga", 0.0, -2.8, -2.84], ["Ga", 0.0, 2.84, 2.81], ["Al", 0.03, 2.83, -2.82], ["Ga", 2.85, -2.81, 0.0], ["Ga", 2.85, 0.0, 2.81], ["Ga", -2.82, -0.01, -2.85], ["Ga", 2.84, 0.05, -2.84], ["Ga", 2.84, 2.84, -0.04], ["Ga", -2.82, 2.85, 0.01]]}}}, "notes": {"on all the methods": ["Charges from +1 to −3 were calculated, in a supercell of 64 atoms whose images lie 11.3 Å apart. There, at one mean-value k-point, away from Γ, VASP relaxed 67 defect structures with PBEsol, and then, with r²SCAN, the best at each charge that the defect held. A relaxation stops, often at its first step in the second functional, once it is predicted to gain under 4 meV more in the first or 8 meV in the second (16 after its first step), and that gain is counted. One that runs out of steps may have up to 50 meV left. The size correction (after Kumagai and Oba) uses a static permittivity of 13.1. Of the structures in PBEsol, 12 began from random distortions on the reported site, at charges of 0, −1 and −2. Where PBEsol left other forms near the best there, the lowest few were relaxed in r²SCAN too. That stage found no clearly lower state that is counted. Each of two sites of Ga had its own search through the charges. The numbers here are for the site Ga2, on which the defect costs least in r²SCAN, to within 0.05 eV, at a charge of 0.", "The levels on the other site are only for information, and are from r²SCAN's energies in the first supercell, counted from HSE06's valence-band top. On Ga1 it costs 0.02 eV more in mid-gap, and has (0/−1) at 0.74 eV.", "Only the nearest neighbours are listed, so longer bonds may be left out.", "An element's sites are numbered in the order in which the structure lists them.", "Every value leaves out spin–orbit coupling, which in r²SCAN narrows the host's gap by 0.10 eV (10%).", "The host was relaxed with its symmetry kept. On a coarser k-mesh that both codes took, VASP's gap with the supercell's PAW files differs from our DFT code's in HSE06 by −0.015 eV (−1.0%), and in DD-RSH-CAM by −0.066 eV (−3.8%). The conduction-band bottom is set by our DFT code's gap, so depths below it from VASP's cells would change by as much against VASP's own.", "DD-RSH-CAM's share of exact exchange comes from the electronic permittivity in r²SCAN, and wasn't made self-consistent. Fitted to the screening in the random-phase approximation on r²SCAN's bands, its inverse range is 1.20 Å⁻¹.", "The search can still miss a lower structure. In 91 settled defects of a random sample, twelve further random starting structures at each charge that they held lowered the least energy at some Fermi level by over 0.1 eV in 11, in r²SCAN's first supercell. The median of those falls was 0.4 eV (17% of the gap), and the largest 1.9 eV. Counting unstable charges too, 27 of 424 states fell by over 0.1 eV. This record's values include no such further random structures.", "To scale any error here, 0.1 eV is 6.7% of this crystal's gap in HSE06. The tests and other runs of ours that the methods' notes cite mostly used earlier builds of the programs."], "on r²SCAN": ["Aligned by the mean electrostatic potential, HSE06's valence-band top lies 0.17 eV below r²SCAN's, and its conduction-band bottom 0.25 eV above r²SCAN's, whose gap is 1.06 eV with the supercell's settings. Unless it is said below, a deep level stays put while those edges move, so its depth changes by that edge's shift.", "With r²SCAN, VASP also relaxed the states that are stable or nearly so in a larger supercell, of 128 atoms whose images lie 16.0 Å apart, and corrected them likewise. That changed their energies by +0.03 eV at 0, +0.04 eV at −1 and +0.03 eV at −2. In that cell they and the perfect crystal were last relaxed with four k-points in place of one, which by itself changed their energies by up to 0.03 eV. The results include those changes, while the structures and the relaxation that follows a capture are the first cell's. Any other charge takes the change of the nearest one that was repeated. Counting from the valence-band top, the first cell alone gave (0/−1) at 0.73 eV.", "At a charge of −1, with four unpaired electrons and 92% of the atoms' spin on one Fe, it has 4 As at 2.42 Å, where Ga had 4 As at 2.46 Å. At a charge of 0, with five unpaired electrons and 84% of the atoms' spin on one Fe, it has 4 As at 2.43 Å, where Ga had 4 As at 2.46 Å.", "These energies put the crystal 2 meV per atom above its competing phases of other formulas, which is within the functional's error, so it is taken as level with them, which narrows the chemical potentials' range or fixes them.", "At a charge of 0 the defect can capture an electron from the conduction-band bottom, which frees 0.75 eV. The atoms then move, by 0.9 amu^½ Å in mass-weighted distance, and give 0.08 eV to phonons, so the emission peaks at 0.66 eV. They relax too little within the cell for the phonons' energy to be told from noise, but by a classical estimate the band is 0.16 eV wide at half its height at 300 K. As it came, that energy is 29 meV, for a Huang–Rhys factor of 2.9, which is only for information. The two states' parabolas cross 1.3 eV up, which is the classical barrier to capture without light. Any error in HSE06's gap passes into these energies. This isn't the light of a transition within Fe's own d or f shells, which wasn't calculated. With so little relaxation the barrier can't be told from noise either. In our tests of an earlier version of this method in GaN, emission peaks were 0.15 to 0.9 eV too low, or 4 to 26% of its gap.", "Where Fe has a partly filled d or f shell, its levels are less sure, since r²SCAN misplaces such a shell.", "At a charge of +1, where it isn't stable, the last carriers may be the band's own, which only so small a cell holds near the defect.", "The chemical potentials rest on energies at 0 K in r²SCAN, by our DFT code, of the elements, the host and any competing phases, each relaxed within its symmetry and searched for lower magnetic states in small cells. Those phases were picked from lists of known and predicted crystals by earlier calculations and learned potentials' estimates, so one may have been missed. Unmeasured cells that seem to be only the host with a little of the guest weren't counted.", "The formation energy depends only on the difference between the two chemical potentials, and other pairs may give the same."], "on HSE06": ["Our DFT code then relaxed the perfect cell and four of the defect's structures in HSE06, on the same lattice. The perfect cell's atoms hardly moved. The valence-band top and the gap of 1.48 eV are HSE06's by our DFT code for the crystal's own cell, whose atoms were relaxed likewise, but on a k-mesh and with its symmetry kept. That hardly changed the gap.", "At each structure's end our DFT code searched for a lower electronic state, with the net spin free. The atoms were held in that search, so it can miss a state that is lower only once they have moved. At a charge of +1 it found a state 0.15 eV lower, with a net moment of 4.0 μB, which isn't counted, since a carrier is in a band or a wide orbital there, which gains too much by exchange with itself in so small a cell.", "With r²SCAN, VASP also relaxed the states that are stable or nearly so in a larger supercell, of 128 atoms whose images lie 16.0 Å apart, and corrected them likewise. That changed their energies by +0.03 eV at 0, +0.04 eV at −1 and +0.03 eV at −2. In that cell they and the perfect crystal were last relaxed with four k-points in place of one, which by itself changed their energies by up to 0.03 eV. HSE06 wasn't run in that cell, and its energies at those charges are given the same changes. Any other charge takes the change of the nearest one that was repeated.", "As the Fermi level rises through the gap, the defect's charge goes from 0 to −1. (0/−1) lies 0.42 eV above the valence-band top and 1.06 eV below the conduction-band bottom. No positive state was found to be stable in the gap (though the crossing (+1/0) lies only 0.24 eV inside the valence band).", "Counting from the valence-band top, the study from r²SCAN's energies, in the same gap, has (0/−1) at 0.74 eV.", "At a charge of −1, with four unpaired electrons and 88% of the atoms' spin on one Fe, it has 4 As at 2.45 Å, where Ga had 4 As at 2.46 Å. At a charge of 0, with five unpaired electrons and 77% of the atoms' spin on one Fe, it has 4 As at 2.44 Å, where Ga had 4 As at 2.46 Å.", "The defect's own relaxation in HSE06 gained 0.06 eV at +1, 0.01 eV at 0, 0.03 eV at −1 and 0.03 eV at −2.", "At a charge of 0 the defect can capture an electron from the conduction-band bottom, which frees 1.06 eV. The atoms then move, by 0.8 amu^½ Å in mass-weighted distance, and give 0.08 eV to phonons, so the emission peaks at 0.99 eV. They relax too little within the cell for the phonons' energy to be told from noise, but by a classical estimate the band is 0.15 eV wide at half its height at 300 K. As it came, that energy is 31 meV, for a Huang–Rhys factor of 2.5, which is only for information. The two states' parabolas cross 3.3 eV up, which is the classical barrier to capture without light. Any error in HSE06's gap passes into these energies. This isn't the light of a transition within Fe's own d or f shells, which wasn't calculated. With so little relaxation the barrier can't be told from noise either. This hybrid's light, as it's calculated here, wasn't checked against measurement.", "Where Fe has a partly filled d or f shell, its levels are less sure, since its starting structures and spins come from semilocal functionals, and a hybrid too can misplace such a shell."], "on DD-RSH-CAM": ["Our DFT code then relaxed the perfect cell and four of the defect's structures in DD-RSH-CAM, on the same lattice. The perfect cell's atoms moved by up to 0.01 Å, which gained 0.00 eV, and the defect's structures were given the same moves beforehand. The valence-band top and the gap of 1.71 eV are DD-RSH-CAM's by our DFT code for the crystal's own cell, whose atoms were relaxed likewise, but on a k-mesh and with its symmetry kept. That hardly changed the gap. DD-RSH-CAM's share of exact exchange falls from 100% at short range to 9% at long range, which is the inverse of the crystal's electronic permittivity, and is half way between at 0.4 Å.", "At each structure's end our DFT code searched for a lower electronic state, with the net spin free. The atoms were held in that search, so it can miss a state that is lower only once they have moved. For the states that count it found none more than 0.03 eV lower.", "With r²SCAN, VASP also relaxed the states that are stable or nearly so in a larger supercell, of 128 atoms whose images lie 16.0 Å apart, and corrected them likewise. That changed their energies by +0.03 eV at 0, +0.04 eV at −1 and +0.03 eV at −2. In that cell they and the perfect crystal were last relaxed with four k-points in place of one, which by itself changed their energies by up to 0.03 eV. DD-RSH-CAM wasn't run in that cell, and its energies at those charges are given the same changes. Any other charge takes the change of the nearest one that was repeated.", "As the Fermi level rises through the gap, the defect's charge goes from 0 to −1. (0/−1) lies 0.44 eV above the valence-band top and 1.27 eV below the conduction-band bottom. No positive state was found to be stable in the gap.", "Counting from the valence-band top, the study from r²SCAN's energies, in HSE06's gap of 1.5 eV, has (0/−1) at 0.74 eV. That puts (0/−1) 0.75 eV below HSE06's conduction-band bottom.", "At a charge of −1, with four unpaired electrons and 94% of the atoms' spin on one Fe, it has 4 As at 2.49 Å, where Ga had 4 As at 2.46 Å. At a charge of 0, with five unpaired electrons and 85% of the atoms' spin on one Fe, it has 4 As at 2.47 Å, where Ga had 4 As at 2.46 Å.", "In DD-RSH-CAM some of the charge is in a band at a charge of +1 and −2, so those are left out.", "The defect's own relaxation in DD-RSH-CAM gained 0.03 eV at 0 and 0.10 eV at −1.", "At a charge of 0 the defect can capture an electron from the conduction-band bottom, which frees 1.27 eV. The atoms then move, by 0.9 amu^½ Å in mass-weighted distance, and give 0.09 eV to phonons, so the emission peaks at 1.17 eV. They relax too little within the cell for the phonons' energy to be told from noise, but by a classical estimate the band is 0.16 eV wide at half its height at 300 K. As it came, that energy is 31 meV, for a Huang–Rhys factor of 2.9, which is only for information. The two states' parabolas cross 3.8 eV up, which is the classical barrier to capture without light. Any error in DD-RSH-CAM's gap passes into these energies. This isn't the light of a transition within Fe's own d or f shells, which wasn't calculated. With so little relaxation the barrier can't be told from noise either. This hybrid's light, as it's calculated here, wasn't checked against measurement.", "Where Fe has a partly filled d or f shell, its levels are less sure, since its starting structures and spins come from semilocal functionals, and a hybrid too can misplace such a shell."]}, "run_times": ["HSE06 single point, with a search for lower states, in our DFT code, 2 runs (64 atoms): 649 to 1,634 s each on 8 vCPUs (Intel Xeon).", "HSE06 relaxation, with a search for lower states, in our DFT code, 5 runs (64 atoms): 321 to 2,718 s each on 8 vCPUs (AMD EPYC, Intel Xeon).", "HSE06 band edges of the host in our DFT code, 2 runs (16 atoms): 48 to 56 s each on 16 vCPUs (Intel Xeon).", "HSE06 relaxation of the host's own cell in our DFT code (16 atoms): 37 s on 16 vCPUs (Intel Xeon).", "DD-RSH-CAM single point, with a search for lower states, in our DFT code, 2 runs (64 atoms): 719 to 3,554 s each on 8 vCPUs (Intel Xeon).", "DD-RSH-CAM relaxation, with a search for lower states, in our DFT code, 5 runs (64 atoms): 286 to 9,883 s each on 8 vCPUs (AMD EPYC, Intel Xeon).", "DD-RSH-CAM band edges of the host in our DFT code, 2 runs (16 atoms): 64 to 87 s each on 16 vCPUs (AMD EPYC, Intel Xeon).", "DD-RSH-CAM relaxation of the host's own cell in our DFT code (16 atoms): 61 s on 8 vCPUs (AMD EPYC).", "HSE06 single point of a reference in our DFT code, 2 runs (1 to 4 atoms): 28 to 43 s each on 8 vCPUs (AMD EPYC).", "r²SCAN single point, with a search for lower states, in our DFT code, 3 runs (64 atoms): 197 to 363 s each on 8 vCPUs (AMD EPYC, Intel Xeon).", "r²SCAN single point of a reference in our DFT code, 2 runs (1 to 4 atoms): 4 s each on 8 vCPUs (AMD EPYC)."]}